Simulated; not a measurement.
{"title": "Selective deposition: HfCl₄ [hafnium tetrachloride] on a layer of the inhibitor NMe₃ [trimethylamine] on bare W(110)", "layer": {"each_molecule_binds_by": "NMe₃ → C₃H₈N* + ½ H₂", "molecules_in_the_full_cell": 5, "molecules_per_nm2": 3.4, "note": "The layer is taken as given here, whether or not it would form and last at a process's temperature."}, "notation": "A star marks what is bound to the surface, and an inhibitor's group is written as its formula in square brackets.", "series": [{"series": "Selective deposition: HfCl₄ [hafnium tetrachloride] on a layer of NMe₃ [trimethylamine] on each surface", "what_changes": "the surface"}, {"series": "Selective deposition: each precursor on a layer of NMe₃ [trimethylamine] on bare W(110)", "what_changes": "the precursor"}, {"series": "Selective deposition: HfCl₄ [hafnium tetrachloride] on a layer of each inhibitor on bare W(110)", "what_changes": "the inhibitor"}], "method": {"slab": "The slab was cut from the bulk crystal, with 4 atomic layers. The lowest 2 are held at the bulk's places. Its pattern was then repeated in a wider cell. Learned potentials proposed the layer's packing. For this record DFT relaxed all but the 42 held atoms of the slab's 144 (W₈₄C₁₅H₄₀N₅), in a periodic cell of 12.94 by 12.94 Å at 118° (1.48 nm²) that is 30 Å high. Those atoms and that height are the full layer's.", "dft": "Plane-wave PAW DFT, with a cutoff of 510 eV (around which the plane waves fade out), a 2×2 mesh of k-points shifted from Γ by 0.5 and 0.5 of a step, Gaussian smearing of 0.2 eV and a dipole correction. Each gas is one molecule in a box, at the same cutoff. Structures were converged on r²SCAN+rVV10's own forces, to 0.05 eV/Å, or at worst 0.1, unless a doubt says otherwise, by our optimiser, in which a learned potential only chooses the next point. Each energy is then a single point with a search for lower electronic states, magnetic ones included. The values in optB88-vdW and rev-vdW-DF2 are such single points on r²SCAN+rVV10's structures, and not those methods' own minima or saddles.", "search": "The structures were proposed by the potential PET-MAD (PET-MAD-S 1.6, learned from r²SCAN without spin), with D3(BJ) added. For binding, the whole precursor was dropped on the layer from up to 32 starts, and the lowest were briefly annealed with the layer. A reaction's own start counts as bound too, unless the potential's way in to it has a hump that would hinder it. A lower start behind such a hump is noted, or listed as a reaction if it binds by over 1.8 eV. Each search's energies count from the lowest, in DFT, of a few forms of the layer alone, among them any lower one that it had itself made. These reactions were searched, unless a note says otherwise: the sort that is fastest on the clean face and up to two others, at the roomiest places that the layer leaves, and the likeliest of a few sorts of attack on the inhibitor. For each, the precursor was lowered into the layer from up to 32 starts, held with its bonds half made, and annealed. The lowest structures were climbed to saddles, or scanned along those bonds. Where the top was low, the precursor was also drawn back out by stages, to look for a higher point on its way in. DFT then converged the best path's top and its products, but didn't follow the path between them. A saddle has a negative curvature in DFT along the reacting bonds, and may have soft unstable motions besides. Where none was reached, the top is a structure that springs held, without the springs' energy, which can lie above or below the true saddle. Where the way in has a top too, the values are for the one whose free energy at 500 K is estimated to be higher, and each rate takes whichever is higher by its own method and temperature. A second learned potential also annealed some of the best structures, and its structure is used where DFT found that clearly lower. A lower pose or path, or another reaction altogether, may exist.", "states": "All of these are r²SCAN+rVV10's, unless a key names another method. An atom's number is its place in the cell, and a bonded neighbour is any atom within about 1.3 times the sum of the covalent radii, which at a saddle can be a mere contact. Energies count from the surface before the step, with any arriving gas far away. The dipole is the whole cell's, and is positive where its positive end is on top. The room above a site is the mean distance to the inhibitors' nearest heavy atom from points 1.5, 3 and 4.5 Å above it, each counted up to 6 Å. Positions are those of the precursor and the atoms that hold it, with the vacuum along +z.", "rates": "Rates are by transition-state theory, from each named method's energies on r²SCAN+rVV10's structures, with a value for each temperature. The spread is the range of the methods' logarithms. rev-vdW-DF2 and optB88-vdW are close kin, so their agreement shows little. Gases are ideal, with their translation, rigid rotation, symmetry number and spin. Vibrations from the clean face are r²SCAN+rVV10's harmonic ones for the same sort of state without the inhibitor, so they leave out any entropy that crowding takes. Estimated vibrations come from a rule of ours, which turns a gas's rigid motions into soft vibrations and is fitted to calculated ones, so their prefactors are only typical ones. On 919 calculated states, most of them outside that fit, it misses the free energy's thermal part by 12% on average (about 13-fold in a rate at 280 °C), and by far more with bulky ligands, so it's shifted to match a like calculated state where there is one. Every site is taken to cover 0.2 nm², to match the calculated one, to ignore its neighbours and to trap each molecule that strikes it while it's empty. Desorption follows from that by detailed balance. “At once” marks a constant over kT/h, about 10¹³ s⁻¹, where this theory fails and no spread is given. A reaction's rate is how fast an unreacted site is converted for good, if that were its only reaction. A product can fall back until its by-product leaves, or until a further step uses it up, which is assumed to take a second. Only the time that a site spends unreacted is counted, so a rate can exceed that step's. The rate includes the wait for a molecule, so it can't exceed the collisions, and methods that all reach that limit may still differ on the barrier. Tunnelling, other conformers and a weakly bound molecule's free gliding are left out, so the spread isn't the whole error. These are single steps on an ideal face, and not rates of growth."}, "known_errors": ["This method's transition states missed our check against measurements: r²SCAN+rVV10 put 18 of 19, mostly of small molecules on silicon and metals, lower against the gas than experiments do, and was off by 0.38 eV on average (76% of their mean size, or 3.7 decades in a rate at 250 °C), and rev-vdW-DF2 by 0.30 eV (59%). A second check judged r²SCAN+rVV10's mean errors by pass marks that we fixed beforehand. Its measurements are mostly of small molecules, and its desorptions mostly of weakly bound ones, near 200 K. The 55 free-energy barriers to desorption from metals were 22% off, mostly too high, which passes, but is no better than guessing one value for all (rev-vdW-DF2 was 30% off, mostly too low, and misses). Without Au and Ag r²SCAN+rVV10's error is 32%, which would miss. The 31 on bare oxides and graphite were 18% off, which passes (rev-vdW-DF2 was 29% off, and misses). The 20 prefactors of desorption were 1.5 decades off, mostly too high, which only just passes, but is no better than guessing one value for all. The 16 free-energy barriers to a first reaction on metals were 26% off, mostly too low, which misses (rev-vdW-DF2 was 26% off, mostly too low, and misses). The 14 free-energy barriers to a layer's decomposition on metals were 51% off, mostly too high, which misses, and is no better than guessing one value for all (rev-vdW-DF2 was 50% off, and misses). The worst was four times too high, in a perfect layer that left its fragments no free site, and 3 more layers gave no value. The 10 chances that a precursor reacts at a collision were 4.2 decades off, too high in 8, which misses, and is no better than guessing one value for all (rev-vdW-DF2 was 4.0 decades off, too high in 8, and misses). About half of those references are our estimates from the dose that saturates a face, whereas the calculation is for its best site. The 12 chances that H₂ or CH₄ reacts at a collision with a metal were 1.6 decades off, too high in 12, which passes (rev-vdW-DF2 was 1.0 decades off, too high in 10, and passes). The 43 full layers' densities were 27% off, which misses. On metals the outcome was right for 42 of 43 molecules that react on heating, and 18 of 27 that leave whole, which misses. Another 5 of its slowest cases hadn't ended. No rate was checked for a precursor of Mo, Ru or Hf, on a native oxide, or for any precursor on a layer.", "The layer is one packing in a small periodic cell, on an ideal slab, and a missing molecule repeats in every cell. A real layer has a range of gaps, and boundaries and dirt, and can spread aside to make room. A co-reactant can also change it, as by hydrolysing a silane's remaining ligands. So these numbers don't say whether a real film grows. No barrier in a layer has been checked against a measurement.", "Forty cases on layers were searched again, from another seed and with twice the effort. In r²SCAN+rVV10, 76 bound states moved by 0.06 eV on average (5% of the binding), and three were lower by 0.2 to 0.9 eV. 126 reactions' tops moved by 0.15 eV (13% of their mean distance from the gas's level): 12 were lower by 0.2 to 1.3 eV, and 14 higher by 0.2 to 1.0. So the fastest rate at 250 °C moved over a hundredfold on 17 of 75 faces. Both searches share their potentials and their rules for sites, and can miss the same path.", "Outside the rates, energies are electronic ones, extrapolated to no smearing, with no zero-point, thermal or entropy terms and no spin–orbit coupling. They hold for this slab and coverage, and the slab's size wasn't varied for this case.", "These are calculated steps on ideal slabs, and no forecast of whether or where a film grows, even where the methods agree. A rule that we built on such steps called 22 of 50 published cases of selective deposition rightly (44%), where always saying “no selectivity” gets 25."], "on_the_full_layer": {"the_layer_alone": {"room_above_the_roomiest_site_Å": 2.3, "work_function_eV": 2.27, "dipole_e_Å": 2.28}, "binding": {"doubts": ["Some of these results are doubtful; see the notes after them."], "value": {"quantity": "adsorption energy of the whole precursor, which is negative where it binds", "eV": {"r²SCAN+rVV10": -0.52, "optB88-vdW": -0.56, "rev-vdW-DF2": -0.41}, "agreement": "The slab's 3 methods with dispersion agree on the sign, and span 0.15 eV, or 29% of r²SCAN+rVV10's value."}, "held_by": "no bond or hydrogen bond, going by distances", "shortest_distances_Å": {"its Hf to an inhibitor's H": 2.97}, "height_of_its_Hf_above_the_undisturbed_layer's_highest_heavy_atom_Å": 2.9, "bader_charge_of_the_bound_molecule_e": -0.19, "notes_on_the_results": {"doubts": ["The whole precursor also has a lower state between the inhibitors. In r²SCAN+rVV10 it lies at -1.23 eV from the gas, and a held structure on that way in at -0.30. The rates don't wait in it, and so may be too high where it's cool."]}}, "reactions": [{"sort": "scission of its Hf–Cl bond", "equation": "HfCl₄ → HfCl₃* + Cl*"}, {"sort": "an attack at the N that anchors the inhibitor, with a ligand going to the face's W", "equation": "[C₃H₈N]* + HfCl₄ → Cl* + [C₃H₈N]HfCl₃*"}], "rates": {"celsius": [150, 250, 350], "gas_pressure_Pa": 10, "log10_collisions_with_a_site_per_second": [4.2, 4.1, 4.1], "the_whole_molecule": {"vibrations": "estimated", "entropy_of_adsorption_J_per_mol_K_at_250_C_and_1_bar": -164, "desorption": {"log10_prefactor_per_second_at_250_C": 16.5, "arrhenius_activation_energy_eV_at_250_C": {"r²SCAN+rVV10": 0.4, "optB88-vdW": 0.45}, "log10_rate_constant_per_second": {"r²SCAN+rVV10": [11.6, 12.6, "at once"], "rev-vdW-DF2": [12.9, "at once", "at once"], "optB88-vdW": [11.1, 12.2, 12.8], "spread": [1.8, null, null]}}, "log10_share_of_sites_taken_if_it_did_not_react": {"r²SCAN+rVV10": [-7.5, -8.5, -9.1], "rev-vdW-DF2": [-8.7, -9.5, -10.0], "optB88-vdW": [-7.0, -8.1, -8.8], "spread": [1.7, 1.4, 1.2]}}, "reactions": [{"equation": "HfCl₄ → HfCl₃* + Cl*"}, {"equation": "[C₃H₈N]* + HfCl₄ → Cl* + [C₃H₈N]HfCl₃*, where the inhibitor's group is in square brackets", "note": "By r²SCAN+rVV10 at 150 °C its product mostly falls back, so its rate rests on the assumed further step, and would be higher if that is quicker.", "vibrations": "estimated", "over_its_transition_state_from_the_bound_molecule": {"log10_prefactor_per_second_at_250_C": 11.3, "log10_rate_constant_per_second": {"r²SCAN+rVV10": [2.7, 4.4, 5.5], "rev-vdW-DF2": [3.7, 5.1, 6.1], "optB88-vdW": [6.3, 7.2, 7.9], "spread": [3.6, 2.8, 2.4]}}, "log10_rate_per_site_per_second_if_it_were_the_only_reaction": {"r²SCAN+rVV10": [-7.5, -8.8, -9.6], "rev-vdW-DF2": [-8.3, -9.4, -10.1], "optB88-vdW": [-4.9, -6.7, -7.8], "spread": [3.4, 2.7, 2.3]}}]}}, "on_the_layer_with_one_molecule_missing": {"the_layer_alone": {"room_above_the_roomiest_site_Å": 3.4, "work_function_eV": 2.53, "dipole_e_Å": 2.06}, "binding": {"value": {"quantity": "adsorption energy of the whole precursor, which is negative where it binds", "eV": {"r²SCAN+rVV10": -0.56, "optB88-vdW": -0.66, "rev-vdW-DF2": -0.48}, "agreement": "The slab's 3 methods with dispersion agree on the sign, and span 0.18 eV, or 32% of r²SCAN+rVV10's value."}, "held_by": "no bond or hydrogen bond, going by distances", "shortest_distances_Å": {"its Cl to an inhibitor's H": 2.75}, "height_of_its_Hf_above_the_undisturbed_layer's_highest_heavy_atom_Å": 2.2, "bader_charge_of_the_bound_molecule_e": -0.12}, "reactions": [{"sort": "scission of its Hf–Cl bond", "equation": "HfCl₄ → HfCl₃* + Cl*", "outcome": "DFT converged a saddle, which in the learned potential leads from the whole precursor to the products. That top lies below the bound precursor, so no barrier from there was found.", "doubts": ["Some of these results are doubtful; see the notes after them."], "values": [{"quantity": "energy of the saddle, from the layer and the gas apart", "eV": {"r²SCAN+rVV10": -1.76, "optB88-vdW": -1.49, "rev-vdW-DF2": -1.45}, "agreement": "The slab's 3 methods with dispersion agree on the sign, and span 0.31 eV, or 18% of r²SCAN+rVV10's value."}, {"quantity": "that top less the same reaction's on the clean face, each from its own reactants apart, in its own cell and at its own best site, which needn't be the same one", "eV": {"r²SCAN+rVV10": 1.26, "optB88-vdW": 0.95, "rev-vdW-DF2": 1.17}, "agreement": "The slab's 3 methods with dispersion agree on the sign, and span 0.31 eV, or 25% of r²SCAN+rVV10's value."}, {"quantity": "reaction energy with all the products on the surface, from the layer and the gas apart", "eV": {"r²SCAN+rVV10": -1.84, "optB88-vdW": -1.47, "rev-vdW-DF2": -1.46}, "agreement": "The slab's 3 methods with dispersion agree on the sign, and span 0.38 eV, or 21% of r²SCAN+rVV10's value."}], "states": [{"state": "the reaction's top", "energy_eV": -1.76, "lengths_Å": {"Hf133–Cl137": 3.29, "Cl137–W74": 2.51}, "height_of_its_Hf_above_the_undisturbed_layer's_highest_heavy_atom_Å": -0.8, "bonded_neighbours_Å": {"W74": "Cl137 2.51, 10 W at 2.64 to 3.17", "Hf133": "Cl135 2.41, Cl134 2.42, Cl136 2.45, W73 2.76, W77 3.02, W76 3.09, W72 3.59", "Cl137": "W74 2.51, W69 2.63"}, "bader_charges_e": {"W74": 0.2, "Hf133": 1.84, "Cl137": -0.67}, "work_function_eV": 3.36, "dipole_e_Å": 1.4}, {"state": "the products on the surface", "energy_eV": -1.84, "lengths_Å": {"Hf133–Cl137": 4.2, "Cl137–W74": 2.59}, "height_of_its_Hf_above_the_undisturbed_layer's_highest_heavy_atom_Å": -0.8, "bonded_neighbours_Å": {"W74": "Cl137 2.59, 10 W at 2.64 to 3.15", "Hf133": "Cl135 2.41, Cl134 2.42, Cl136 2.43, W73 2.75, W77 2.98, W76 3.13", "Cl137": "W69 2.51, W74 2.59, W70 2.85"}, "bader_charges_e": {"W74": 0.16, "Hf133": 1.78, "Cl137": -0.67}, "work_function_eV": 3.21, "dipole_e_Å": 1.52}], "positions_Å": {"the reaction's top": "W69 4.81 4.85 12.66; W72 7.75 0.57 12.63; W73 7.54 3.25 12.61; W74 7.30 6.01 12.60; W76 10.28 1.64 12.74; W77 9.99 4.39 12.69; Hf133 8.77 3.00 15.07; Cl134 10.06 5.03 15.22; Cl135 10.52 1.37 15.38; Cl136 8.05 3.35 17.39; Cl137 6.34 5.19 14.77"}, "notes_on_the_results": {"doubts": ["The search moved inhibitors by up to 2.1 Å across the face, and the energies include that. No barrier to those moves was calculated, so the layer may block more than this shows."]}}], "not_searched": ["No further reaction was searched, since in the learned potential the precursor reacts freely with the face itself."], "rates": {"celsius": [150, 250, 350], "gas_pressure_Pa": 10, "log10_collisions_with_a_site_per_second": [4.2, 4.1, 4.1], "the_whole_molecule": {"vibrations": "estimated", "entropy_of_adsorption_J_per_mol_K_at_250_C_and_1_bar": -164, "desorption": {"log10_prefactor_per_second_at_250_C": 16.5, "arrhenius_activation_energy_eV_at_250_C": {"r²SCAN+rVV10": 0.45, "rev-vdW-DF2": 0.37, "optB88-vdW": 0.55}, "log10_rate_constant_per_second": {"r²SCAN+rVV10": [11.1, 12.2, 12.9], "rev-vdW-DF2": [12.1, 12.9, "at once"], "optB88-vdW": [9.9, 11.2, 12.0], "spread": [2.2, 1.7, null]}}, "log10_share_of_sites_taken_if_it_did_not_react": {"r²SCAN+rVV10": [-7.0, -8.1, -8.8], "rev-vdW-DF2": [-7.9, -8.8, -9.4], "optB88-vdW": [-5.8, -7.1, -8.0], "spread": [2.1, 1.7, 1.4]}}, "reactions": [{"equation": "HfCl₄ → HfCl₃* + Cl*", "note": "By r²SCAN+rVV10 at 250 °C its product mostly falls back, so its rate rests on the assumed further step, and would be higher if that is quicker, as when its parts move apart on the metal or one of them desorbs.", "vibrations": "from the clean face and estimated", "over_its_transition_state_from_the_bound_molecule": {"log10_rate_constant_per_second": {"r²SCAN+rVV10": ["at once", "at once", "at once"], "rev-vdW-DF2": ["at once", "at once", "at once"], "optB88-vdW": ["at once", "at once", "at once"]}}, "log10_reverse_rate_constant_per_second": {"r²SCAN+rVV10": [11.8, 11.9, 12.0], "rev-vdW-DF2": [12.4, 12.5, 12.5], "optB88-vdW": [12.8, 12.8, 12.7], "spread": [1.0, 0.9, 0.7]}, "log10_rate_of_first_reaching_its_product_per_site_per_second": {"r²SCAN+rVV10": [4.2, 4.1, 4.1], "rev-vdW-DF2": [4.2, 4.1, 4.1], "optB88-vdW": [4.2, 4.1, 4.1], "spread": [0.0, 0.0, 0.0]}, "log10_rate_per_site_per_second": {"r²SCAN+rVV10": [4.2, 2.9, 0.3], "rev-vdW-DF2": [2.5, -0.6, -2.8], "optB88-vdW": [2.6, -0.5, -2.7], "spread": [1.7, 3.5, 3.1]}}]}}, "run_times": ["annealing of the layer with the learned potential PET-MAD and D3(BJ), 2 runs (132 to 144 atoms): 279 to 527 s each on 16 vCPUs (AMD EPYC, Intel Xeon).", "search for the precursor's poses on the layer with the learned potential PET-MAD and D3(BJ), 2 runs (137 to 149 atoms): 478 to 616 s each on 16 vCPUs (AMD EPYC).", "search for the precursor's reaction in the layer with the learned potential PET-MAD and D3(BJ), 3 runs (137 to 149 atoms): 1,931 to 3,810 s each on 16 vCPUs (AMD EPYC).", "r²SCAN+rVV10 relaxation of a molecule in the DFT code, with the learned potential PET-MAD choosing the steps (5 atoms): 25 s on 8 vCPUs (AMD EPYC).", "r²SCAN+rVV10 single point of a molecule in the DFT code, with a search for lower electronic states (5 atoms): 30 s on 8 vCPUs (AMD EPYC).", "r²SCAN+rVV10 relaxation, with the learned potential PET-MAD choosing the steps, 12 runs (132 to 149 atoms): 60 to 1,152 s each on 16 vCPUs (AMD EPYC, Intel Xeon).", "anneals by molecular dynamics, and relaxations with a learned potential, and not DFT, 8 runs (137 to 149 atoms): 131 to 231 s each on one shared H100.", "r²SCAN+rVV10 single point, with a search for lower electronic states, 13 runs (132 to 149 atoms): 985 to 3,537 s each on 16 vCPUs (AMD EPYC, Intel Xeon).", "r²SCAN+rVV10 held relaxation, with the learned potential PET-MAD choosing the steps, 2 runs (149 atoms): 415 to 1,235 s each on 16 vCPUs (Intel Xeon).", "r²SCAN+rVV10 search for a saddle in the DFT code, with the learned potential PET-MAD choosing the steps, 4 runs (137 to 149 atoms): 442 to 1,334 s each on 16 vCPUs (AMD EPYC, Intel Xeon).", "rev-vdW-DF2 single point, with a search for lower electronic states, 13 runs (132 to 149 atoms): 393 to 3,671 s each on 16 vCPUs (AMD EPYC, Intel Xeon).", "optB88-vdW single point, with a search for lower electronic states, 13 runs (132 to 149 atoms): 369 to 1,795 s each on 16 vCPUs (AMD EPYC, Intel Xeon).", "rev-vdW-DF2 single point of a molecule in the DFT code, with a search for lower electronic states (5 atoms): 24 s on 8 vCPUs (AMD EPYC).", "optB88-vdW single point of a molecule in the DFT code, with a search for lower electronic states (5 atoms): 24 s on 8 vCPUs (AMD EPYC)."]}